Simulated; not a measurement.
{"formula": "K2NaNpCl6", "space_group": "P2_1/c", "property": "electric field gradients and quadrupole couplings", "method": {"name": "r²SCAN+U (U = 1 eV on Np)", "program": "dft", "known_error": "In our tests on 74 crystals, none a known magnet or with a U, 83 quadrupole couplings lay typically 10% from the measured ones, but small ones can be far off, and in four salts with nearly degenerate d orbitals Fe's Mössbauer splittings were mostly 1.6 to 3 times too large."}, "notes": ["The gradients are for atoms at rest. Vzz is the tensor's principal value of largest size. A coupling is the size of eQVzz/h, for the isotope's tabulated quadrupole moment Q (Stone, IAEA, INDC(NDS)-0833, 2021). A site's number counts its element's sites in the structure's order.", "Spin–orbit coupling is left out, which can move the gradients at and beside Np. In our tests it moved some heavy elements' by next to nothing, and Bi's in Bi₂Se₃ by over half.", "The gradients are those of the magnetic state, whose order, uneven filling of the orbitals or slight distortion can give a site a gradient or an asymmetry that the structure's symmetry forbids. Where it makes a site's atoms differ, the largest is given. An NQR line leaves out the hyperfine field of that order, which would split it.", "The remaining notes are on the crystal's structure and ground state.", "The ground state's moments on neptunium are the spins alone, without the orbital moments that spin–orbit coupling brings. The real moments on neptunium, and their order, may be quite different, or they may vanish.", "With spin–orbit coupling a gap in r²SCAN+U is usually too narrow, so it needn't be nearer the real one than the gap without.", "r²SCAN+U can choose the wrong magnetic order, or give one to a crystal that really has none."], "caution": "The crystal's structure or ground state is in some doubt; see the notes after the results.", "values": {"sites": {"K": {"Vzz_1e21_V_per_m2": -0.83, "asymmetry": 0.59, "isotope": "39K", "quadrupole_coupling_size_MHz": 1.22, "highest_NQR_line_MHz": 0.643}, "Na": {"Vzz_1e21_V_per_m2": 0.129, "asymmetry": 0.56, "isotope": "23Na", "quadrupole_coupling_size_MHz": 0.324, "highest_NQR_line_MHz": 0.17}, "Np": {"Vzz_1e21_V_per_m2": null}, "Cl1": {"Vzz_1e21_V_per_m2": 2.88, "asymmetry": 0.34, "Vzz_axis": "towards a neighbouring Np", "isotope": "35Cl", "quadrupole_coupling_size_MHz": 5.68, "highest_NQR_line_MHz": 2.9}, "Cl2": {"Vzz_1e21_V_per_m2": 3.17, "asymmetry": 0.43, "Vzz_axis": "towards a neighbouring Np", "isotope": "35Cl", "quadrupole_coupling_size_MHz": 6.27, "highest_NQR_line_MHz": 3.23}, "Cl3": {"Vzz_1e21_V_per_m2": 3.1, "asymmetry": 0.48, "Vzz_axis": "towards a neighbouring Np", "isotope": "35Cl", "quadrupole_coupling_size_MHz": 6.12, "highest_NQR_line_MHz": 3.17}}}, "structure": {"cell": {"a": 7.251, "b": 7.751, "c": 12.672, "beta": 124.09}, "sites": [["K", "4e", 0.2225, 0.076, 0.7499], ["Na", "2a", 0, 0, 0], ["Np", "2d", 0.5, 0, 0.5], ["Cl", "4e", 0.137, 0.1951, 0.4416], ["Cl", "4e", 0.2562, 0.701, 0.4441], ["Cl", "4e", 0.3639, 0.0399, 0.2508]], "relaxed_in": "r²SCAN+U (U = 1 eV on Np)", "starting_structure": "a calculated one from the Alexandria database"}, "ground_state": {"method": "r²SCAN+U", "program": "dft", "energy_above_hull_meV_per_atom": 29, "magnetic_order": "ferromagnetic", "kind_of_order_is_decided_in_this_method": false}, "notes_on_the_results": {"notes": ["In 10²¹ V/m², Vzz comes out as −10.7 (asymmetry 0.13) at Np. That isn't given as a value, since the f shell may be partly filled, and this calculation can't be relied on for which of its orbitals are filled.", "By Löwdin's projections, Cl1's p orbital along the axis of Vzz holds 1.81 electrons, and the two across it 1.89 each on average; Cl2's p orbital along the axis of Vzz holds 1.81 electrons, and the two across it 1.90 each on average; Cl3's p orbital along the axis of Vzz holds 1.81 electrons, and the two across it 1.90 each on average. These counts move charge from anions to cations, so they compare only between sites with like neighbours, and to about 0.03 electron. In our tests an imbalance of under 0.2 electron followed the gradient poorly.", "The remaining notes are on the crystal's structure and ground state.", "The magnetic order is undecided, since the lowest states are too close to rank with confidence. The spins lie 7.3 Å or more apart and hardly couple, so they would be paramagnetic at all but the lowest temperatures.", "The electrons with a U may settle in several states, and this is the lowest that a search found in this cell."]}, "run_times": {"this_property": ["r²SCAN+U single point with electric field gradients (20 atoms, 72 k-points, spin-polarised): 54 s on 16 vCPUs (Intel Xeon).", "r²SCAN+U single point (20 atoms, 72 k-points, spin-polarised): 43 s on 16 vCPUs (AMD EPYC).", "Together these used 26 vCPU-minutes."]}}